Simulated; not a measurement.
{"formula": "CuGePS", "space_group": "R3m", "property": "point defect", "of": {"defect": "P vacancy"}, "method": {"name": "r²SCAN supercell at one k-point, searched from several starting structures in PBEsol, corrected for its size, and set against HSE06's band edges", "program": "VASP 6.6.1, with our DFT code for the band edges and the permittivity, and pydefect 0.10.1 for the correction", "known_error": "Seven anion vacancies' levels were 0.6 eV from measured ones on average; formation energies were 0.5 eV off for Schottky and Frenkel pairs, nearly all in halides, and a like calculation of neutral oxygen vacancies was 0.8 eV off; those tests had no host whose gap r²SCAN closes."}, "notes": ["Charges from +3 to −3 were calculated, in a supercell of 48 atoms whose images lie 9.9 Å apart. There, at one mean-value k-point, away from Γ, VASP relaxed twelve defect structures with PBEsol, and then, with r²SCAN, the best at each charge that the defect held. A relaxation stops, often at its first step in the second functional, once it is predicted to gain under 4 meV more in the first or 8 meV in the second, and that gain is counted. One that runs out of steps may have up to 50 meV left. The size correction (after Kumagai and Oba) uses a static permittivity of 11.7 to 13.2 by axis, from our DFT code's perturbation theory with r²SCAN. That functional gives this crystal next to no gap, so the permittivity is a rough one, from a coarse k-mesh that avoids the points of high symmetry.", "The remaining notes are on the crystal's structure and ground state.", "r²SCAN puts Cu's and Ag's filled d levels too high, so such a compound's gap is typically 0.6 to 1.1 eV too narrow, and can close."], "caution": "Some of these results are doubtful; see the notes after them.", "structure": {"cell": {"a": 3.747, "c": 18.463}, "sites": [["Cu", "3a", 0, 0, 0], ["Ge", "3a", 0, 0, 0.4928], ["P", "3a", 0, 0, 0.8798], ["S", "3a", 0, 0, 0.3731]], "relaxed_in": "r²SCAN", "starting_structure": "a calculated one, made by putting other elements into a structure from the Materials Project or the Crystallography Open Database and relaxing it with the learned potential PET-OMat"}, "values": {"host_band_gap_eV": 0.64, "stable_charges": [-2, -3], "further_charges_may_be_stable": true, "transition_levels": [{"charges": "-2/-3", "above_valence_band_eV": null, "below_conduction_band_eV": null}], "formation_energy_with_fermi_level_at_valence_band_top_eV": {"-2": null, "-3": 3.19}, "formation_energy_with_fermi_level_in_mid_gap_eV": 2.23, "growth_for_these_energies": {"favours_the_defect": "most", "chemical_potentials_from_elements_at_0_K_eV": {"P": -0.32}, "in_equilibrium_with": ["elemental Cu", "elemental Ge", "solid Cu₅Ge₂S₇ (structure by analogy)"]}, "opposite_growth": {"chemical_potentials_from_elements_at_0_K_eV": {"P": -0.07}, "in_equilibrium_with": ["solid GeS₂ from the Materials Project", "solid CuGe₂P₃ from Alexandria", "solid Cu₂P₇ from the Materials Project"], "adds_to_formation_energy_eV": 0.25}}, "ground_state": {"method": "r²SCAN", "program": "our DFT code", "energy_above_hull_meV_per_atom": 0, "magnetic_order": "none"}, "notes_on_the_results": {"notes": ["Aligned by the mean electrostatic potential, HSE06's valence-band top lies 0.53 eV below r²SCAN's, and its conduction-band bottom 0.06 eV above r²SCAN's, whose gap is 0.06 eV with the supercell's settings. Unless it is said below, a deep level stays put while those edges move, so its depth changes by that edge's shift.", "The level (−2/−3) isn't settled: at a charge of −2, no state was found that holds its hole, but with a calculated band mass of 0.52 free-electron masses that would be bound too tightly for a hydrogen-like model. It isn't known whether the defect can turn positive.", "At a charge of −3, its nearest Cu (at first 2.22 Å away) moves about 0.5 Å outwards, and its 3 nearest Ge (at first 2.38 Å away) move about 0.4 Å inwards.", "These further numbers aren't settled. With a calculated band mass of 0.52 free-electron masses, a hydrogen-like model would bind the hole at a charge of −2 by roughly 0.43 eV, though it doesn't hold for so tight an orbit.", "With the Fermi level at the valence-band top, S on P's site and a distant vacancy of S together cost 1.0 eV less, so there this vacancy may turn into such a pair. Whether a charge more positive than −2 is stable isn't known, since that turns on an energy that this method can't give.", "These numbers aren't settled, and are only for information. With the Fermi level at the valence-band top, the formation energy came out at 2.70 eV or less at a charge of 0, 2.75 eV or less at −1 and 2.94 eV or less at −2. A bound isn't a run's energy, but that of the next charge with a weakly bound carrier added.", "The size correction reaches 1.9 eV, so the energy at a charge of −3 is less sure. With so narrow a gap in r²SCAN the bands are far from parabolic, so the band mass is rough, and so is a shallow level's depth."]}, "run_times": {"this_property": ["Our DFT code, r²SCAN single point, 2 runs (4 atoms): 5 s (108 k-points) and 19 s (2,916 k-points) on 4 vCPUs (AMD EPYC).", "Our DFT code, HSE06 single point with band energies, 2 runs (4 atoms, 196 k-points): 21 s (bands at 1 k-point) and 25 s (bands at 3 k-points) on 16 vCPUs (AMD EPYC).", "Our DFT code, HSE06 single point (4 atoms, 196 k-points): 13 s on 16 vCPUs (AMD EPYC).", "Our DFT code, r²SCAN single point with band energies (4 atoms, 256 k-points, bands at 4 k-points): 6 s on 4 vCPUs (AMD EPYC).", "Our DFT code, r²SCAN DFPT permittivity and Born charges with their ground state (4 atoms, 108 k-points): 81 s on 4 vCPUs (AMD EPYC).", "Our DFT code, r²SCAN DFPT Γ-point phonons with their ground state (4 atoms, 108 k-points): 3.5 min on 4 vCPUs (AMD EPYC).", "pydefect, finite-size charge corrections, 13 runs: 2 to 4 s each on 4 vCPUs (AMD EPYC), summing to 36 s.", "Its runs, timed or not, include those on the perfect crystal, and any on an element, but not those behind its hull of competing phases."]}}